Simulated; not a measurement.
{"formula": "Tl3Nd2TbTe6", "space_group": "C2/m", "property": "orbital make-up of the electronic states", "method": {"name": "r²SCAN+rVV10, with Löwdin's projections of the states", "program": "our DFT code", "known_error": "In our tests on 61 crystals, our DFT code and VASP agreed within 0.05 eV on a centre and 1 point on a share nine times in ten, but another choice of orbitals often changes a share by 10 to 60% of itself, and typically moves a centre by 0.1 eV, or by 0.3 for an early metal's d and 0.7 for a metal's p."}, "notes": ["Our DFT code projects the states on free atoms' orbitals, made orthogonal by Löwdin's method, and our own script averages over energy, so counts and shares are approximate.", "A shell's centre is the mean energy of the middle 80% of its filled states, over all its element's atoms, and its marks are the means around their 10% and 90% points. Its count includes its share of the bonds, so a formally empty shell has one too.", "Energies are from the valence-band top, and states are counted down to −17 eV. A shell may have gaps between its marks, so its centre is a mean and needn't be a level. Weight in a distant band can pull a mark far out, and the centre too.", "The shares of the highest filled and the lowest empty state are means over any states that are degenerate with them. Those within 0.3 eV can differ, since a flatter band nearby can outweigh that state.", "The rest of the states lies in shells that aren't named, such as most elements' outer s, or in no orbital, as between the atoms. Most metals' empty p shells aren't projected on, so their neighbours' counts and shares take in part of that weight.", "The d shells of Nd and Tb are wide enough to take in part of the neighbours' states, so their weight in the filled states can be too high.", "These states are calculated without spin–orbit coupling, which would split Te 5p and Tl 6p.", "The remaining notes are on the crystal's structure and ground state.", "Nd and Tb are calculated as trivalent, with their 4f electrons held in the core, so those moments and levels are left out. Their PAW files are pslibrary's, regenerated with an added f projector that was set by agreement with VASP.", "Without spin–orbit coupling, a narrow gap in r²SCAN+rVV10 of a compound of Sb, Te, Hg or Tl can be too wide as well as too narrow.", "With spin–orbit coupling a gap in r²SCAN+rVV10 is usually too narrow, so it needn't be nearer the real one than the gap without.", "The ground state's values with spin–orbit coupling are our DFT code's without it, plus the changes that VASP finds in r²SCAN, since our DFT code can't add it with our PAW files that hold 4f electrons in the core."], "caution": "The crystal's structure or ground state is in some doubt; see the notes after the results.", "structure": {"cell": {"a": 7.781, "b": 13.475, "c": 8.485, "beta": 107.8}, "sites": [["Tl", "2a", 0, 0, 0], ["Tl", "4g", 0, 0.331, 0], ["Nd", "4h", 0, 0.1663, 0.5], ["Tb", "2d", 0, 0.5, 0.5], ["Te", "4i", 0.2478, 0, 0.7225], ["Te", "8j", 0.2366, 0.3367, 0.7203]], "relaxed_in": "r²SCAN+rVV10", "starting_structure": "a calculated one from the Alexandria database"}, "values": {"filled_shells": {"Tl 6s": {"electrons_per_atom": 1.9, "centre_eV": -5.33, "lower_mark_eV": -6.4, "upper_mark_eV": -1.7}, "Tl 6p": {"electrons_per_atom": 1.0, "centre_eV": null, "lower_mark_eV": null, "upper_mark_eV": -2.1}, "Nd 5d": {"electrons_per_atom": 1.9, "centre_eV": null, "lower_mark_eV": null, "upper_mark_eV": -1.7}, "Tb 5d": {"electrons_per_atom": 1.9, "centre_eV": null, "lower_mark_eV": null, "upper_mark_eV": -1.7}, "Te 5s": {"electrons_per_atom": 1.7, "centre_eV": -11.12, "lower_mark_eV": -11.8, "upper_mark_eV": -10.0}, "Te 5p": {"electrons_per_atom": 4.5, "centre_eV": -2.6, "lower_mark_eV": -4.3, "upper_mark_eV": -1.5}}, "shares_within_0.3_eV_of_the_valence_band_top_percent": {"Te 5p": 72, "Tl 6s": 22, "Tl 6p": 2, "Nd 5d": 1, "Te 5s": 1, "Tb 5d": 1, "the rest": 1}, "shares_within_0.3_eV_of_the_conduction_band_bottom_percent": {"Nd 5d": 59, "Tb 5d": 21, "Te 5p": 10, "Tl 6p": 1, "Te 5s": 1, "the rest": 8}, "shares_of_the_highest_filled_state_percent": {"Te 5p": 75, "Tl 6s": 24, "Te 5s": 1, "the rest": 1}, "shares_of_the_lowest_empty_state_percent": {"Nd 5d": 57, "Tb 5d": 22, "Te 5p": 9, "Te 5s": 1, "the rest": 9}}, "ground_state": {"method": "r²SCAN+rVV10", "program": "our DFT code", "energy_above_hull_meV_per_atom": 1, "magnetic_order_without_4f_moments": "none"}, "notes_on_the_results": {"notes": ["Part of Tl 6p lies far down, among the s bands, which pull its lower mark down to −11.2 eV, and can pull its centre too, which comes out at −4.55 eV, so neither is given as a value.", "Part of Nd 5d lies far down, among the s bands, which pull its lower mark down to −9.0 eV, and can pull its centre too, which comes out at −3.10 eV, so neither is given as a value.", "Part of Tb 5d lies far down, among the s bands, which pull its lower mark down to −9.4 eV, and can pull its centre too, which comes out at −3.16 eV, so neither is given as a value.", "The remaining notes are on the crystal's structure and ground state.", "The ground state's band edges weren't searched for again with spin–orbit coupling, so its gap with that may be too wide."]}, "run_times": {"this_property": ["Our DFT code, r²SCAN+rVV10 single point with density of states (12 atoms, 100 k-points, 567-point k-mesh for the density of states): 69 s on 16 vCPUs (Intel Xeon)."]}}